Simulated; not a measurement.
{"formula": "ZnAl10O16", "space_group": "R3m", "property": "relaxed structure and formation energy", "method": {"name": "r²SCAN", "program": "dft", "known_error": "On oxides and halides in our tests, it missed measured formation enthalpies by 0.07 eV per atom and volumes by 1% on average. Its competing phases and elements may have used one too. Put on one zero, their energies agreed within 0.13 meV per atom in nine of ten, but about one magnetic run in fifty ended in another state."}, "notes": ["A learned potential took the relaxation's first steps, and DFT finished it. No distortion of lower symmetry was looked for, except any that an order of spins or orbitals brings, so the crystal may be unstable against one.", "The hull is built from a list of measured and predicted phases of these elements, in the same method. Most of those were relaxed by a learned potential and then loosely by DFT, which in a few left the potential's cell as it was.", "A label such as Al1 counts that element's sites, in the structure's order.", "The formation energy is relative to hcp Zn, fcc Al and O₂ molecules.", "Our list of phases has no other structure of this formula, so none was compared.", "The relaxed crystal is itself among the listed phases, one from the Materials Project.", "The gap in r²SCAN is typically 20 to 30% too narrow, by our tests."], "caution": "Some of these results are doubtful; see the notes after them.", "structure": {"cell": {"a": 5.656, "c": 27.116}, "sites": [["Zn", "3a", 0, 0, 0.0002], ["Al", "3a", 0, 0, 0.1185], ["Al", "3a", 0, 0, 0.3118], ["Al", "3a", 0, 0, 0.5001], ["Al", "3a", 0, 0, 0.6213], ["Al", "9b", 0.1615, 0.8385, 0.8895], ["Al", "9b", 0.1686, 0.8314, 0.3968], ["O", "3a", 0, 0, 0.1874], ["O", "3a", 0, 0, 0.4344], ["O", "3a", 0, 0, 0.6878], ["O", "3a", 0, 0, 0.9273], ["O", "9b", 0.1542, 0.8458, 0.2676], ["O", "9b", 0.165, 0.835, 0.7629], ["O", "9b", 0.166, 0.834, 0.5237], ["O", "9b", 0.1875, 0.8125, 0.0217]], "relaxed_in": "r²SCAN", "before_relaxation": {"source": "a calculated one from the Materials Project", "space_group": "R3m", "cell": {"a": 5.716, "c": 27.375}, "sites": [["Zn", "3a", 0, 0, 0], ["Al", "3a", 0, 0, 0.1179], ["Al", "3a", 0, 0, 0.3118], ["Al", "3a", 0, 0, 0.5005], ["Al", "3a", 0, 0, 0.6213], ["Al", "9b", 0.1616, 0.8384, 0.8892], ["Al", "9b", 0.1685, 0.8315, 0.397], ["O", "3a", 0, 0, 0.187], ["O", "3a", 0, 0, 0.4348], ["O", "3a", 0, 0, 0.6879], ["O", "3a", 0, 0, 0.9269], ["O", "9b", 0.1541, 0.8459, 0.2676], ["O", "9b", 0.1649, 0.8351, 0.7629], ["O", "9b", 0.166, 0.834, 0.5237], ["O", "9b", 0.1879, 0.8121, 0.022]]}}, "values": {"formation_energy_eV_per_atom": -3.173, "energy_above_hull_meV_per_atom": 29, "cohesive_energy_eV_per_atom": 6.24, "band_gap_eV": 5.32, "density_g_per_cm3": 3.92, "volume_Å3_per_atom": 9.28, "magnetic_order": "none", "dimensions_of_bonding": 3, "is_polar": true, "nearest_neighbours_Å": {"Al–O": 1.75, "Zn–O": 1.93}, "neighbours": {"Zn": "4 O (3 at 1.93 and 1 at 1.98 Å) [ZnO₄ tetrahedron]", "Al1": "4 O (3 at 1.76 and 1 at 1.87 Å) [AlO₄ tetrahedron]", "Al2 and Al6": "6 O at 1.84 to 1.98 Å [AlO₆ octahedron, angles 80 to 99°]", "Al3": "4 O (3 at 1.75 and 1 at 1.78 Å) [AlO₄ tetrahedron]", "Al4": "4 O (1 at 1.81 and 3 at 1.84 Å) [AlO₄ tetrahedron]", "Al5": "6 O at 1.84 to 2.01 Å [AlO₆ octahedron, angles 81 to 101°]", "O1 and O2": "4 Al at 1.78 to 1.94 Å", "O3 and O5": "4 Al at 1.81 to 2.01 Å", "O4 and O8": "3 Al at 1.85 to 1.92 Å and 1 Zn at 1.93 to 1.98 Å", "O6 and O7": "3 Al at 1.75 to 1.84 Å"}, "shortest_distances_of_other_pairs_Å": {"Al–Al": 2.74, "Zn–Al": 3.21}, "lowest_mixture_of_other_formulas": [{"formula": "Al2O3", "space_group": "R-3c", "share_of_atoms": 0.741, "formation_energy_eV_per_atom": -3.308, "structure_is_from": "the Materials Project"}, {"formula": "ZnAl2O4", "space_group": "Fd-3m", "share_of_atoms": 0.259, "formation_energy_eV_per_atom": -2.897, "structure_is_from": "the Materials Project"}], "energy_above_that_mixture_meV_per_atom": 29}, "notes_on_the_results": {"notes": ["Through its 4 O, Zn shares corners with 12 Al. Through its 4 to 6 O, each Al shares edges with 0 to 6 Al, and corners with 0 to 3 Zn and 3 to 12 Al (Al–O–Al 120 to 127°).", "No moments survive from a start with parallel spins.", "Whether the band gap is direct is left open, since the calculated cell is nearly 2 copies of a smaller one, whose bands it folds together."]}, "run_times": {"relaxation_and_ground_state": ["The learned potential PET-MAD, first guess at the structure, which DFT may not use (27 atoms): 17 s on 4 vCPUs (Intel Xeon).", "r²SCAN single point, 2 runs (27 atoms): 25 s (32 k-points, spin-polarised) and 31 s (196 k-points) on 4 vCPUs (Intel Xeon).", "r²SCAN relaxation (27 atoms, 32 k-points, 4 steps): 8 s on 4 vCPUs (Intel Xeon 6975P-C).", "r²SCAN single point with band energies (27 atoms, 32 k-points, bands at 47 k-points): 9 s on 16 vCPUs (AMD EPYC).", "r²SCAN single point with band energies, 2 runs (27 atoms, 32 k-points): 9 s (bands at 20 k-points) and 13 s (bands at 19 k-points) on 4 vCPUs.", "Together these used 9.3 vCPU-minutes."]}}